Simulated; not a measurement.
{"formula": "KF5", "space_group": "P-1", "property": "electric field gradients and quadrupole couplings", "method": {"name": "r²SCAN", "program": "dft", "known_error": "In our tests on 74 crystals, 83 quadrupole couplings of various elements lay typically 10% from the measured ones, and within 25% four times in five, though small ones can be far off."}, "notes": ["The gradients are for atoms at rest. Vzz is the tensor's principal value of largest size. A coupling is the size of eQVzz/h, for the isotope's tabulated quadrupole moment Q (Stone, IAEA, INDC(NDS)-0833, 2021). A site's number counts its element's sites in the structure's order.", "The remaining notes are on the crystal's structure and ground state.", "DFT overbinds the F₃⁻ ion. In our test of the free ion, F⁻ and F₂ bind by 1.03 eV in CCSD(T), but by 1.76 in r²SCAN and 1.24 in HSE06. So a crystal that holds it can seem more stable than it is, by about that difference for each ion. In our tests on three salts of Br₃⁻ and I₃⁻, which are measured from the solid halogens, r²SCAN and HSE06 differed by under 0.1 eV, against 0.6 to 0.7 for those of F₃⁻.", "The gap of a halide in r²SCAN is typically 25 to 35% too narrow, by our tests."], "values": {"sites": {"K": {"Vzz_1e21_V_per_m2": -2.0, "asymmetry": 0.53, "Vzz_axis": "towards a neighbouring F", "isotope": "39K", "quadrupole_coupling_size_MHz": 2.91, "highest_NQR_line_MHz": 1.53}, "F1": {"Vzz_1e21_V_per_m2": 57.3, "asymmetry": 0.0}, "F2": {"Vzz_1e21_V_per_m2": 39.1, "asymmetry": 0.02}, "F3": {"Vzz_1e21_V_per_m2": 57.0, "asymmetry": 0.02}, "F4": {"Vzz_1e21_V_per_m2": 58.4, "asymmetry": 0.01}, "F5": {"Vzz_1e21_V_per_m2": 18.9, "asymmetry": 0.44}}}, "structure": {"cell": {"a": 5.546, "b": 5.828, "c": 6.36, "alpha": 91.47, "beta": 97.33, "gamma": 112.06}, "sites": [["K", "2i", 0.207, 0.3014, 0.2379], ["F", "2i", 0.0297, 0.2631, 0.7996], ["F", "2i", 0.2182, 0.8423, 0.0702], ["F", "2i", 0.2852, 0.7399, 0.6183], ["F", "2i", 0.2871, 0.9915, 0.6182], ["F", "2i", 0.3057, 0.3739, 0.6547]], "relaxed_in": "r²SCAN", "starting_structure": "a calculated one from the Materials Project"}, "ground_state": {"method": "r²SCAN", "program": "dft", "energy_above_hull_meV_per_atom": 32, "magnetic_order": "none"}, "notes_on_the_results": {"notes": ["The remaining notes are on the crystal's structure and ground state.", "The crystal's relaxation began in space group I4_1/a with 12 atoms in the primitive cell, and didn't keep that symmetry."]}, "run_times": {"this_property": ["r²SCAN single point with electric field gradients (12 atoms, 216 k-points): 35 s on 4 vCPUs (Intel Xeon)."]}}